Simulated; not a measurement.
{"property": "hyperfine couplings of a paramagnetic defect, as ESR and ENDOR would see them", "host": "α-quartz SiO₂", "formula": "SiO2", "defect": "Y on a site of Si", "symbol": "Y_Si", "charge": 1, "spin_S": "1", "method": "Every coupling is calculated by DFT, and not measured, in the plane-wave PAW program VASP 6.6.1 (a patched build), with the tensors as in Szász, Hornos, Marsman and Gali (Phys. Rev. B 88, 075202). Each is under its method's name: the screened hybrid HSE06; DD-PBE0, an unscreened hybrid with a share of 1/ε∞ = 0.417 of exact exchange (with ε∞ from r²SCAN in our DFT code); the meta-GGA r²SCAN; or the GGA PBEsol. With less exact exchange a trapped carrier tends to spread further. The cell has 144 sites, on r²SCAN's lattice from our DFT code, with the Γ point alone, a cutoff of 400 eV and the PAW files O, Si_GW and Y_sv. The starting structure and the spin came from an earlier search over sites, shapes and spins, in r²SCAN and HSE06 in our DFT code. HSE06 relaxed it at that spin, aiming at forces under 0.05 eV/Å. Each method was then made self-consistent at that one structure and spin, from HSE06's orbitals. The contact term includes VASP's perturbative term for the core's polarisation at O, which VASP finds with a GGA's potential in every method. It leaves out the frozen core's polarisation at Si and Y. No zero-field splitting is given, since this method can't give one for spins on heavier atoms or on separate anions. The calculation is scalar-relativistic, with no spin–orbit coupling, and so has no g shift and no orbital term. It has no vibrations either. Nuclear spins, moments and abundances are from EasySpin's table, after Stone (IAEA INDC(NDS)-0658 and 0650).", "lab_check": "For nuclei other than transition-metal guests' own, the method passed its check against 73 measured couplings of 45 centres: HSE06's median error in a coupling's size was 7%, with 65 within 30%. DD-PBE0's was 7%, r²SCAN's 10% and PBEsol's 19%. HSE06's median error in 16 measured quadrupole couplings' sizes was 8%, and 58 of 71 centres had the point group of their source's model. Signs weren't checked, and many of the measured values were read from abstracts or from others' tables. Another 8 measured centres have no finished calculation.", "known_error": "In tests in HSE06 on a few centres, the largest coupling of the atom with the most spin changed by up to 7% in a cell twice as large (5 centres, in SiC, AlN, Si₃N₄ and HfO₂), by up to 3% with a higher cutoff and finer grids (9 centres), and by under 1% when relaxed further (10). In the first two of those tests, weaker couplings changed by up to 11% and 6%. All of those were at the Γ point. For five more centres in smaller cells of InGaZnO₄, In₂O₃ and ZnO, three of them at a mean-value point, the higher cutoff and finer grids changed none by over 4%. In narrower gaps the spin reaches further, and the errors are larger: for Se⁺ in Si, in PBEsol, 512 sites on a mesh changed the nearest Si's coupling by about 20%, and a weaker one by over a factor of two. Each PAW file was tested on a few small radicals or free ions, against all-electron X2C in PySCF in the same functional, with the coupling's operator by our own code. Each isotope below has VASP's error in a for the worst test with s-like spin, and for the worst with pure p or d spin, whose a comes from polarisation alone, where there was such a test. Those errors are percentages of the all-electron HSE06 value, and a positive one lies on the side away from zero. With p or d spin, much of r²SCAN's and PBEsol's difference from HSE06 in a is this error in the core's treatment, so b and the atoms' spins compare the functionals more fairly. The field gradients weren't tested in that way. Quadrupole couplings of B, Zn, Ga, Ge and In may be somewhat off. Searching 47 defects again, with three times the random moves, found a state that was over 0.1 eV lower at 5 of their 154 stable charges (3%), all in oxides.", "definitions": "Couplings are for H = S·A·I, with the state's whole spin S, and include the sign of the isotope's magnetic moment. The isotropic part a is the contact term. The axial part b is half of the dipolar principal value of largest size, so an axial tensor has a + 2b along its axis and a − b across it. At g = 2, 28.0 MHz splits a line by 1 mT. Vzz is the electric field gradient's principal value of largest size, and η is |Vxx − Vyy|/|Vzz|. In the methods other than HSE06, b and Vzz are from the principal values whose axes lie nearest to HSE06's. An atom's spin is the net spin, in electrons, of all the space that is nearer to it than to any other atom, so a vacancy's is shared among its neighbours. The parts by angular momentum are those within its PAW sphere, which misses much of a diffuse orbital and can take in some of a neighbour's. Places are in Å from the defect's middle. They and the axes are in the Cartesian frame of the primitive cell below. A small v is a vacancy.", "notes": ["The search met a lower state, at this charge or another, in which the host had rearranged further or another defect had formed. That state wasn't taken as a start."], "structure_in_HSE06": {"in_words": "One Y lies between the sites, with 7 O at 1.99 to 2.74 Å. A 4-fold site of Si is empty, 1.72 Å from the Y.", "atoms_as_element_x_y_z_spin": ["Y 0.43 0.65 -0.35 -0.01", "O -1.53 -1.31 1.33 0.94", "O -0.16 -1.51 -1.14 0.86", "O 1.32 -0.37 1.12 0.01", "O -1.60 0.87 -0.08 0.05"]}, "spin_on_all_atoms_by_element": {"HSE06": {"O": 2.01, "Si": 0.0, "Y": -0.01}, "DD-PBE0": {"O": 2.01, "Si": 0.0, "Y": -0.01}, "r²SCAN": {"O": 2.02, "Si": -0.01, "Y": -0.01}, "PBEsol": {"O": 2.01, "Si": 0.0, "Y": -0.01}}, "isotopes": {"⁸⁹Y": {"I": "1/2", "γ/2π_MHz/T": -2.095, "natural_abundance_percent": 100.0, "tests_on_radicals": {"with pure d spin": "none", "with s-like spin": {"all_electron_a_in_HSE06_MHz": -782, "VASP's_error_percent": {"HSE06": 3, "r²SCAN": 4, "PBEsol": 3}}, "VASP's_error_in_b_in_HSE06_percent": 8}}, "¹⁷O": {"I": "5/2", "γ/2π_MHz/T": -5.774, "Q_barn": -0.0256, "natural_abundance_percent": 0.038, "tests_on_radicals": {"with s-like spin": {"all_electron_a_in_HSE06_MHz": -275, "VASP's_error_percent": {"HSE06": 3, "r²SCAN": 15, "PBEsol": 6}}, "with pure p spin": {"all_electron_a_in_HSE06_MHz": -58.8, "VASP's_error_percent": {"HSE06": 5, "r²SCAN": 69, "PBEsol": 19}}, "VASP's_error_in_b_in_HSE06_percent": 2}}, "²⁹Si": {"I": "1/2", "γ/2π_MHz/T": -8.465, "natural_abundance_percent": 4.6832, "tests_on_radicals": {"with s-like spin": {"all_electron_a_in_HSE06_MHz": -416, "VASP's_error_percent": {"HSE06": 1, "r²SCAN": -5, "PBEsol": 2}}, "with pure p spin": {"all_electron_a_in_HSE06_MHz": -145, "VASP's_error_percent": {"HSE06": 3, "r²SCAN": -15, "PBEsol": 8}}, "VASP's_error_in_b_in_HSE06_percent": -1}}}, "about_the_shells": "No symmetry was imposed on the runs. The approximate point group has those of the crystal's operations that keep the nearby atoms within 0.07 Å (0.2 Å in a flexible network, if its bonds match), and the main spins and their couplings within 15%, in HSE06 or on a mesh if one was run. Spins and tensors are averaged over it, since the supercell and its k-point often have less symmetry than the defect. Where they split like nuclei by more than that, the group found is too low. A shell is the nuclei of one element that lie about as far from the defect's middle and whose principal values match within about 5% of the largest, by symmetry or by chance. Its values are their mean, and its place, neighbours and axis are those of one of them. Only the defect's own atoms, those with the most spin and the most strongly coupled are given, and none that lies nearly as close to the defect's image in the next cell. The values are for one frozen structure, whose spin can be gathered on fewer atoms than ESR finds. A real centre that hops or tunnels between like distortions shows their average, and one on another of the host's sites may differ.", "approximate_point_group": "C1", "shells": [{"nucleus": "⁸⁹Y", "count": 1, "role": "the defect's own", "place_Å": "0.43 0.65 -0.35", "from_the_nearest_atom_with_the_most_spin_Å": 3.24, "neighbours": "7 O at 1.99 to 2.74 Å", "spin_on_each_atom": {"HSE06": -0.007, "DD-PBE0": -0.006, "r²SCAN": -0.01, "PBEsol": -0.009}, "spin_in_its_sphere_in_HSE06": {"s": -0.001, "p": -0.003, "d": -0.01}, "isotropic_a_MHz": {"HSE06": 3.13, "DD-PBE0": 3.33, "r²SCAN": 3.39, "PBEsol": 3.23}, "axial_b_MHz": {"HSE06": -0.08, "DD-PBE0": -0.09, "r²SCAN": -0.09, "PBEsol": -0.07}, "principal_values_in_HSE06_MHz": [3.27, 3.17, 2.97], "axis_of_b_in_HSE06": "-0.21 0.23 0.95"}, {"nucleus": "¹⁷O", "count": 1, "role": "the one with the most spin in HSE06", "place_Å": "-1.53 -1.31 1.33", "neighbours": "1 Si at 1.66 Å", "spin_on_each_atom": {"HSE06": 0.935, "DD-PBE0": 0.952, "r²SCAN": 0.932, "PBEsol": 0.919}, "spin_in_its_sphere_in_HSE06": {"s": 0.013, "p": 0.736}, "isotropic_a_MHz": {"HSE06": -26.3, "DD-PBE0": -31.0, "r²SCAN": -55.0, "PBEsol": -16.5}, "core's_part_of_a_in_HSE06_MHz": 57.8, "axial_b_MHz": {"HSE06": -66.6, "DD-PBE0": -68.2, "r²SCAN": -64.1, "PBEsol": -51.7}, "principal_values_in_HSE06_MHz": [-159, 43.2, 37.4], "axis_of_b_in_HSE06": "-0.05 0.83 -0.56", "quadrupole_coupling_eQVzz/h_MHz": {"HSE06": -15.2, "DD-PBE0": -15.6, "r²SCAN": -14.4, "PBEsol": -11.3}, "η_in_HSE06": 0.53}, {"nucleus": "¹⁷O", "count": 1, "place_Å": "-0.16 -1.51 -1.14", "from_the_nearest_atom_with_the_most_spin_Å": 2.84, "neighbours": "1 Si at 1.67 Å and 1 Y at 2.38 Å", "spin_on_each_atom": {"HSE06": 0.865, "DD-PBE0": 0.917, "r²SCAN": 0.777, "PBEsol": 0.6}, "spin_in_its_sphere_in_HSE06": {"s": 0.013, "p": 0.69}, "isotropic_a_MHz": {"HSE06": -24.5, "DD-PBE0": -30.6, "r²SCAN": -46.9, "PBEsol": -12.1}, "core's_part_of_a_in_HSE06_MHz": 54.4, "axial_b_MHz": {"HSE06": -65.0, "DD-PBE0": -68.1, "r²SCAN": -59.2, "PBEsol": -44.7}, "principal_values_in_HSE06_MHz": [-155, 40.7, 40.2], "axis_of_b_in_HSE06": "-0.36 -0.23 0.90", "quadrupole_coupling_eQVzz/h_MHz": {"HSE06": -14.4, "DD-PBE0": -15.3, "r²SCAN": -12.7, "PBEsol": -8.72}, "η_in_HSE06": 0.55}, {"nucleus": "¹⁷O", "count": 1, "place_Å": "-1.60 0.87 -0.08", "from_the_nearest_atom_with_the_most_spin_Å": 2.59, "neighbours": "1 Si at 1.59 Å and 1 Y at 2.06 Å", "spin_on_each_atom": {"HSE06": 0.051, "DD-PBE0": 0.034, "r²SCAN": 0.074, "PBEsol": 0.133}, "spin_in_its_sphere_in_HSE06": {"s": 0.005, "p": 0.044}, "isotropic_a_MHz": {"HSE06": -18.7, "DD-PBE0": -16.8, "r²SCAN": -23.0, "PBEsol": -22.7}, "core's_part_of_a_in_HSE06_MHz": 3.27, "axial_b_MHz": {"HSE06": -4.16, "DD-PBE0": -3.0, "r²SCAN": -5.81, "PBEsol": -9.84}, "principal_values_in_HSE06_MHz": [-27.0, -14.9, -14.1], "axis_of_b_in_HSE06": "0.12 0.90 -0.42", "quadrupole_coupling_eQVzz/h_MHz": {"HSE06": -2.6, "DD-PBE0": -2.67, "r²SCAN": -2.52, "PBEsol": -2.82}, "η_in_HSE06": 0.33}, {"nucleus": "²⁹Si", "count": 1, "place_Å": "0.66 -2.92 -1.52", "from_the_nearest_atom_with_the_most_spin_Å": 3.94, "neighbours": "4 O at 1.59 to 1.67 Å", "spin_on_each_atom": {"HSE06": -0.008, "DD-PBE0": -0.008, "r²SCAN": -0.01, "PBEsol": -0.005}, "spin_in_its_sphere_in_HSE06": {"s": -0.004, "p": -0.01, "d": 0.002}, "isotropic_a_MHz": {"HSE06": 19.1, "DD-PBE0": 20.1, "r²SCAN": 18.5, "PBEsol": 14.3}, "axial_b_MHz": {"HSE06": -0.61, "DD-PBE0": -0.57, "r²SCAN": -0.5, "PBEsol": -0.48}, "principal_values_in_HSE06_MHz": [19.9, 19.5, 17.9], "axis_of_b_in_HSE06": "-0.57 0.81 0.16"}, {"nucleus": "²⁹Si", "count": 1, "place_Å": "-2.95 -0.91 2.09", "from_the_nearest_atom_with_the_most_spin_Å": 1.66, "neighbours": "4 O at 1.60 to 1.66 Å", "spin_on_each_atom": {"HSE06": 0.003, "DD-PBE0": 0.003, "r²SCAN": -0.001, "PBEsol": 0.0}, "spin_in_its_sphere_in_HSE06": {"s": -0.004, "p": -0.006, "d": 0.005}, "isotropic_a_MHz": {"HSE06": 18.5, "DD-PBE0": 19.7, "r²SCAN": 19.7, "PBEsol": 20.3}, "axial_b_MHz": {"HSE06": 0.64, "DD-PBE0": 0.57, "r²SCAN": 0.61, "PBEsol": 0.66}, "principal_values_in_HSE06_MHz": [19.8, 18.2, 17.5], "axis_of_b_in_HSE06": "0.48 0.52 0.71"}, {"nucleus": "¹⁷O", "count": 1, "place_Å": "1.58 -2.29 -2.68", "from_the_nearest_atom_with_the_most_spin_Å": 5.17, "neighbours": "2 Si at 1.61 Å", "spin_on_each_atom": {"HSE06": 0.088, "DD-PBE0": 0.065, "r²SCAN": 0.102, "PBEsol": 0.104}, "spin_in_its_sphere_in_HSE06": {"s": 0.001, "p": 0.081}, "isotropic_a_MHz": {"HSE06": -1.91, "DD-PBE0": -3.18, "r²SCAN": -4.29, "PBEsol": -0.49}, "core's_part_of_a_in_HSE06_MHz": 6.88, "axial_b_MHz": {"HSE06": -8.33, "DD-PBE0": -6.5, "r²SCAN": -9.28, "PBEsol": -8.79}, "principal_values_in_HSE06_MHz": [-18.6, 6.46, 6.4], "axis_of_b_in_HSE06": "0.75 -0.54 -0.38", "quadrupole_coupling_eQVzz/h_MHz": {"HSE06": -4.86, "DD-PBE0": -5.15, "r²SCAN": -4.56, "PBEsol": -4.57}, "η_in_HSE06": 0.68}, {"nucleus": "¹⁷O", "count": 1, "place_Å": "-3.48 -2.29 2.75", "from_the_nearest_atom_with_the_most_spin_Å": 2.6, "neighbours": "2 Si at 1.61 Å", "spin_on_each_atom": {"HSE06": 0.021, "DD-PBE0": 0.016, "r²SCAN": 0.027, "PBEsol": 0.043}, "spin_in_its_sphere_in_HSE06": {"s": 0.002, "p": 0.018}, "isotropic_a_MHz": {"HSE06": -6.98, "DD-PBE0": -6.6, "r²SCAN": -8.27, "PBEsol": -7.28}, "core's_part_of_a_in_HSE06_MHz": 1.36, "axial_b_MHz": {"HSE06": -1.97, "DD-PBE0": -1.61, "r²SCAN": -2.52, "PBEsol": -3.46}, "principal_values_in_HSE06_MHz": [-10.9, -5.08, -4.93], "axis_of_b_in_HSE06": "0.95 -0.03 -0.31", "quadrupole_coupling_eQVzz/h_MHz": {"HSE06": -5.38, "DD-PBE0": -5.5, "r²SCAN": -5.11, "PBEsol": -4.95}, "η_in_HSE06": 0.25}], "agreement_between_methods": {"about": "Each is against HSE06. The overlap is 1 − Σ|s − s′|/Σ(|s| + |s′|) over all atoms, and is 1 where their spins are the same. The counts and the mean are over the shells above that have a principal value of 5 MHz or more in HSE06, and the mean is of the changes' sizes, in the principal value whose axis lies nearest to that of HSE06's largest.", "DD-PBE0": {"overlap_of_the_atoms'_spins": 0.97, "shells_with_the_same_sign_of_a": "7 of 7", "same_strongest_shell": true, "mean_change_in_the_largest_principal_value_percent": 9}, "r²SCAN": {"overlap_of_the_atoms'_spins": 0.95, "shells_with_the_same_sign_of_a": "7 of 7", "same_strongest_shell": true, "mean_change_in_the_largest_principal_value_percent": 15}, "PBEsol": {"overlap_of_the_atoms'_spins": 0.86, "shells_with_the_same_sign_of_a": "7 of 7", "same_strongest_shell": true, "mean_change_in_the_largest_principal_value_percent": 26}}, "host_crystal": {"space_group": "P3_221", "primitive_cell_Å": ["4.9192 0.0000 0.0000", "-2.4596 4.2602 0.0000", "0.0000 0.0000 5.4160"], "supercell_matrix": [[-2, 1, 0], [-2, -3, 0], [2, 1, 2]], "nearest_image_Å": 13}, "run_times": ["a rough start in PBEsol or PBEsol+U, an HSE06 relaxation, and the couplings in HSE06 and then in the three other methods, in VASP (144 atoms): 5,129 s on 16 vCPUs (Intel Xeon)."]}